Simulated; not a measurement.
{"formula": "Gd(NO3)3", "space_group": "P2_1/c", "property": "Mössbauer parameters", "of": {"nucleus": "155Gd"}, "method": {"name": "r²SCAN+rVV10", "program": "dft", "known_error": "In our tests its isomer shifts missed 17 measured ones by 0.02 mm/s on average, of a range of 0.7."}, "notes": ["The parameters are for atoms at rest. Velocities are for the γ ray of 86.5 keV. The coupling is eQVzz, for the ground level's tabulated quadrupole moment Q of +1270 mb (Stone, IAEA, INDC(NDS)-0833, 2021).", "The isomer shift is against a source in SmPd₃, from the density at the nucleus by a straight line that is fitted to the measured shifts of 17 sites. Thirteen of those sites are in closely related silicides, and none is in an oxide. In our tests on three metals, Vzz was 0.4 to 1.6 times the measured one.", "Spin–orbit coupling is left out, which can move the gradients at and beside Gd. In our tests it moved some heavy elements' by next to nothing, and Bi's in Bi₂Se₃ by over half.", "The gradients are those of the magnetic state, whose order, uneven filling of the orbitals or slight distortion can give a site a gradient or an asymmetry that the structure's symmetry forbids.", "The remaining notes are on the crystal's structure and ground state.", "The gap in r²SCAN+rVV10 is typically 20 to 30% too narrow, by our tests.", "r²SCAN+rVV10 can choose the wrong magnetic order, or give one to a crystal that really has none."], "caution": "The crystal's structure or ground state is in some doubt; see the notes after the results.", "structure": {"cell": {"a": 10.909, "b": 6.173, "c": 9.68, "beta": 93.24}, "sites": [["Gd", "4e", 0.2385, 0.1763, 0.2107], ["N", "4e", 0.006, 0.1132, 0.6698], ["N", "4e", 0.2908, 0.7265, 0.1941], ["N", "4e", 0.3853, 0.2139, 0.9687], ["O", "4e", 0.0458, 0.236, 0.5796], ["O", "4e", 0.0758, 0.0716, 0.7749], ["O", "4e", 0.0988, 0.5367, 0.8442], ["O", "4e", 0.2231, 0.6827, 0.6019], ["O", "4e", 0.2666, 0.2272, 0.9564], ["O", "4e", 0.3159, 0.5309, 0.1862], ["O", "4e", 0.3341, 0.6621, 0.793], ["O", "4e", 0.4311, 0.1544, 0.0824], ["O", "4e", 0.4435, 0.238, 0.3686]], "relaxed_in": "r²SCAN+rVV10", "starting_structure": "a calculated one from the Materials Project"}, "values": {"sites": {"Gd": {"isomer_shift_mm_per_s": 0.63, "quadrupole_coupling_mm_per_s": -2.89, "Vzz_1e21_V_per_m2": -6.56, "asymmetry": 0.67, "Vzz_axis": "at 53° to its shortest bond (to O)"}}}, "ground_state": {"method": "r²SCAN+rVV10", "program": "dft", "energy_above_hull_meV_per_atom": 0, "magnetic_order": "antiferromagnetic", "kind_of_order_is_decided_in_this_method": false}, "notes_on_the_results": {"notes": ["No hyperfine field is given, since in our tests at Eu and Gd its contact part was 3 to 8 times the whole measured field.", "The remaining notes are on the crystal's structure and ground state.", "The magnetic order is undecided, since the lowest states are too close to rank with confidence.", "The gap depends on the order: in r²SCAN+rVV10 and on the same k-points, another state, with a net moment of 3.5 μB per formula unit, has a gap that is 0.05 eV narrower."]}, "run_times": {"this_property": ["r²SCAN+rVV10 single point with electric field gradients (52 atoms, 60 k-points, spin-polarised): 2.2 min on 16 vCPUs (AMD EPYC)."]}}